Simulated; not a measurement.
{"formula": "Rb", "space_group": "Im-3m", "property": "the elastic constants, and the bulk, shear and Young's moduli", "method": {"name": "small strains, starting from the crystal as relaxed in r²SCAN", "program": "our DFT code", "run_in": "r²SCAN", "as_run": ["Our DFT code strained the relaxed crystal, in r²SCAN."], "in_general": "The cell is strained slightly along each independent direction, its atoms are relaxed, and the elastic constants are read from the stresses, in the ground state's own method and magnetic order. The moduli are Hill's means for a dense polycrystal at 0 K. They say how a perfect crystal gives at first, and nothing of when it yields or breaks. Our DFT code, VASP or ABINIT gives the forces and stresses, and our own scripts fit the constants to them. Outside our DFT code they also relax the atoms, and they correct VASP's stress for its cutoff."}, "notes": ["Our DFT code strained the relaxed crystal, in r²SCAN."], "caution": "Some of these results are doubtful; see the notes after them.", "structure": {"cell": {"a": 5.747}, "sites": [["Rb", "2a", 0, 0, 0]], "relaxed_in": "r²SCAN", "starting_structure": "a measured one from the Crystallography Open Database"}, "values": {"bulk_modulus_in_GPa": 3, "shear_modulus_in_GPa": 1, "Young's_modulus_in_GPa": 3}, "notes_on_the_results": {"notes": ["Elastic constants in GPa (atoms relaxed under strains of about 2%): C₁₁ = 3.1, C₁₂ = 2.4, C₄₄ = 1.8.", "A polycrystal, by Hill's mean: bulk modulus 2.6 GPa, shear modulus 0.9 GPa, Young's modulus 2.5 GPa, Poisson's ratio 0.34. The crystal is so anisotropic that the mean is only a rough guide, since Reuss's and Voigt's bounds put the shear modulus between 0.6 and 1.2 GPa."]}, "run_times": {"this_calculation": ["Our DFT code, r²SCAN relaxation in a fixed cell for the elastic constants, 2 runs (1 atom, 17×17×17 k-mesh, 1 step): 6 to 8 s each on 16 vCPUs (AMD EPYC)."]}}